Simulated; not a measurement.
{"formula": "Zr3Zn2", "space_group": "P4_2/mnm", "property": "electric field gradients and quadrupole couplings", "method": {"name": "r²SCAN", "program": "dft", "known_error": "In our tests on 74 crystals, none a known magnet or with a U, 83 quadrupole couplings lay typically 10% from the measured ones, but small ones can be far off, and in four salts with nearly degenerate d orbitals Fe's Mössbauer splittings were mostly 1.6 to 3 times too large."}, "notes": ["The gradients are for atoms at rest. Vzz is the tensor's principal value of largest size. A coupling is the size of eQVzz/h, for the isotope's tabulated quadrupole moment Q (Stone, IAEA, INDC(NDS)-0833, 2021). A site's number counts its element's sites in the structure's order.", "The gradients are those of the magnetic state, whose order, uneven filling of the orbitals or slight distortion can give a site a gradient or an asymmetry that the structure's symmetry forbids. Where it makes a site's atoms differ, the largest is given. An NQR line leaves out the hyperfine field of that order, which would split it."], "caution": "Some of these results are doubtful; see the notes after them.", "structure": {"cell": {"a": 7.567, "c": 6.846}, "sites": [["Zr", "4d", 0, 0.5, 0.25], ["Zr", "4f", 0.1484, 0.1484, 0], ["Zr", "4g", 0.2946, 0.7054, 0], ["Zn", "8j", 0.379, 0.379, 0.1946]], "relaxed_in": "r²SCAN", "starting_structure": "a calculated one from the Materials Project"}, "values": {"sites": {"Zr1": {"Vzz_1e21_V_per_m2": 3.27, "asymmetry": 0.0, "isotope": "91Zr", "quadrupole_coupling_size_MHz": 13.9, "highest_NQR_line_MHz": 4.18}, "Zr2": {"Vzz_1e21_V_per_m2": -3.96, "asymmetry": 0.14, "isotope": "91Zr", "quadrupole_coupling_size_MHz": 16.8, "highest_NQR_line_MHz": 5.03}, "Zr3": {"Vzz_1e21_V_per_m2": 6.96, "asymmetry": 0.55, "isotope": "91Zr", "quadrupole_coupling_size_MHz": 29.6, "highest_NQR_line_MHz": 8.44}, "Zn": {"Vzz_1e21_V_per_m2": 1.32, "asymmetry": 0.05, "Vzz_axis": "towards a neighbouring Zn", "isotope": "67Zn", "quadrupole_coupling_size_MHz": 3.89, "highest_NQR_line_MHz": 1.17}}}, "ground_state": {"method": "r²SCAN", "program": "dft", "energy_above_hull_meV_per_atom": 31, "magnetic_order": "ferromagnetic", "kind_of_order_is_decided_in_this_method": false}, "notes_on_the_results": {"notes": ["Among the atoms of Zn, Vzz lies along 4 different directions.", "At Zr1, Zr2 and Zr3, a coarser mesh of k-points may change the gradient by up to a quarter, or by 0.04 × 10²¹ V/m² where it is small.", "The remaining notes are on the crystal's structure and ground state.", "Another structure of this formula, one from Alexandria in space group P4/mmm, lies 17 meV per atom below the crystal.", "The magnetic order is undecided, since the lowest states are too close to rank with confidence. DFT often gives a metal weak moments that the real one lacks, so this one's may not be real."]}, "run_times": {"this_property": ["r²SCAN single point with electric field gradients, 2 runs (20 atoms, spin-polarised): 69 s (250 k-points) and 1.8 min (490 k-points) on 16 vCPUs (Intel Xeon)."]}}